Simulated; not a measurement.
{"formula": "Tm2S3", "space_group": "P2_1/m", "property": "refractive index and optical absorption", "method": {"name": "r²SCAN by independent particles, moved to HSE06's gap, without excitons, local fields, phonons or spin–orbit coupling", "program": "our DFT code", "known_error": "We have no test with 4f electrons held in the core, and in our tests on 54 other crystals with direct gaps over 1.2 eV, it missed the refractive index measured below the gap by 3% on average."}, "notes": ["The 4f electrons of Tm are held in the core, so every transition from or to them is missing, and the real crystal can absorb light below these onsets.", "The onsets share the error of HSE06's gap. In our tests on six semiconductors with 4f electrons in the core, HSE06's gap was narrower than the measured one, mostly an edge of absorption, by 0.35 eV on average and by up to 0.6.", "The remaining notes are on the crystal's structure and ground state.", "Tm is calculated as trivalent, with its 4f electrons held in the core, so their moment and levels are left out. Its PAW file is pslibrary's, regenerated with an added f projector that was set by agreement with VASP.", "Tm's empty 4f level may really lie below the conduction band, and narrow the gap.", "The gap in r²SCAN is typically 20 to 30% too narrow, by our tests."], "caution": "The crystal's structure or ground state is in some doubt; see the notes after the results.", "values": {"refractive_index_at_long_wavelengths": 2.44, "electronic_permittivity": 5.97, "refractive_index_at_589_nm": 2.58, "refractive_index_at_589_nm_by_polarisation": {"along c": 2.56, "along b": 2.58, "perpendicular to the bc plane": 2.6}, "birefringence_at_long_wavelengths": 0.032, "birefringence_at_589_nm": 0.047, "abbe_number": null, "onset_of_direct_absorption_at_1_per_μm_eV": 3.09, "onset_above_band_gap_eV": 0.79, "onset_of_direct_absorption_at_10_per_μm_eV": 3.66, "direct_absorption_at_589_nm_per_μm": 0, "efficiency_of_an_ideal_solar_cell_0.5_μm_thick_by_direct_absorption_percent": 4.1}, "structure": {"cell": {"a": 10.024, "b": 3.952, "c": 17.429, "beta": 98.64}, "sites": [["Tm", "2e", 0.0128, 0.25, 0.1002], ["Tm", "2e", 0.3112, 0.25, 0.4796], ["Tm", "2e", 0.3124, 0.25, 0.7792], ["Tm", "2e", 0.3759, 0.25, 0.0703], ["Tm", "2e", 0.6699, 0.25, 0.7181], ["Tm", "2e", 0.9516, 0.25, 0.3853], ["S", "2e", 0.1332, 0.25, 0.9693], ["S", "2e", 0.1815, 0.25, 0.319], ["S", "2e", 0.2308, 0.25, 0.6275], ["S", "2e", 0.4475, 0.25, 0.9246], ["S", "2e", 0.4927, 0.25, 0.2323], ["S", "2e", 0.5483, 0.25, 0.576], ["S", "2e", 0.7901, 0.25, 0.8676], ["S", "2e", 0.8624, 0.25, 0.217], ["S", "2e", 0.8843, 0.25, 0.532]], "relaxed_in": "r²SCAN", "starting_structure": "a calculated one from the Materials Project"}, "ground_state": {"method": "r²SCAN", "program": "our DFT code", "energy_above_hull_meV_per_atom": 13, "magnetic_order_without_4f_moments": "none"}, "notes_on_the_results": {"notes": ["Every transition is moved up by 0.49 eV, which makes the least direct gap 2.30 eV, as in HSE06. That is also its band gap.", "The transition across r²SCAN's least direct gap, at Γ, is forbidden or nearly so: its Kane energy 2|p|²/m is under 0.01 eV. The first transition at that point whose mean Kane energy is 1 eV or more lies 1.14 eV higher.", "Direct absorption that is under 1 per μm, but can still matter in a thick piece, begins at the least direct gap of 2.30 eV.", "Some polarisation reaches 1 per μm at 3.00 eV, and at 3.23 eV all of them do, a spread of 0.23 eV. The first polarisation lies nearly perpendicular to the bc plane and the last at 4° from c, 80° apart.", "Up to 9 eV, the mean ε₂, smoothed by 0.1 eV, has a peak of 8.7 at 7.2 eV.", "The mean index rises by 0.1208 from 656 to 486 nm, for an Abbe number of 13.1, which doesn't count, since the crystal absorbs at or near those wavelengths.", "Sunlight (AM1.5G) offers 8.9 mA/cm² above the band gap of 2.30 eV, of which a film 500 nm thick on a mirror, with no reflection at its front, absorbs 2.3. With only the radiative loss of a perfect absorber with that gap, a film's efficiency would be 4.1%.", "The remaining notes are on the crystal's structure and ground state.", "The crystal lies 13 meV per atom above another structure of this formula, a measured one (COD 1537163) in space group Ia-3."]}, "run_times": {"this_property": ["Our DFT code, HSE06 single point with band energies (30 atoms, 18 k-points, bands at 3 k-points): 5.2 min on 32 vCPUs (Intel Xeon).", "Our DFT code, r²SCAN single point with independent-particle optics (30 atoms, 30 k-points, 307 bands, k·p interpolation between the k-points): 2.0 min on 16 vCPUs (Intel Xeon).", "Our DFT code, r²SCAN single point with independent-particle optics (30 atoms, 30 k-points, 1 k-point for the optics, 110 empty bands): 14 s on 16 vCPUs (AMD EPYC).", "Together these used 3.4 vCPU-hours."]}}